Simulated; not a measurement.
{"material": "Co(0001) on RuO₂(110) (rutile structure)", "family": "metal films on ceramics with which they would react", "design": {"metal": "Co(0001)", "substrate": "RuO2(110)"}, "interface": "Co(0001) on RuO₂(110) (rutile structure)", "metal_structure": "hcp", "model": "A clean film on a clean face, at 0 K. It is strained to a common cell with at least six of its atoms to a layer, and never to a smaller one or a multiple of that, even where the two lattices match, so it usually meets the face at many different sites. The work of adhesion is the work to part them, or twice the metal's surface energy if that is less. The contact angle follows from it by the Young–Dupré equation.", "method": "r²SCAN+rVV10 with PAW at 450 eV, in the DFT code. The learned potential PET-MAD searched for the face's reconstruction and the film's placing, and DFT relaxed the lowest that it found, with the ceramic's lower half held and the film's outer layers rigid. There is no dipole correction. Each material's crystal and surface energy, and an insulator's band edges, were calculated once beforehand, and aren't among this design's timed runs.", "check_against_measurements": {"summary": "This method failed its check. On 45 pairs that would react, changes in the work of adhesion were 1.3 J/m² from those of liquid drops, mostly read at second hand, where 0.45 was allowed and predicting none gives 0.94. Under half of the large changes had the right sign. The drops' works were divided by 0.78, for temperature. A real drop lies on the products of its reaction, while this film lies on the unreacted crystal. The angle was not scored, and the height and any barrier are unchecked.", "properties": {}}, "known_limit": "There is no Hubbard U, and no spin unless the metal is a magnet, so the oxide's metal ions at the cut face may be poorly described.", "warnings": ["The pair was screened for reactions by a potential with no spin, which can miss this metal's."], "caution": "Some of these results are doubtful; see the notes after them.", "work_of_adhesion_J_per_m2": 2.43, "work_to_part_J_per_m2": 2.43, "work_to_part_before_sides_relax_J_per_m2": 3.73, "work_to_part_by_PET_MAD_J_per_m2": 2.69, "given_back_as_sides_relax_J_per_m2": {"film": 0.4, "ceramic": 0.89}, "contact_angle_degrees": 93, "metal_surface_energy_J_per_m2": 2.55, "ceramic_surface_energy_mean_of_both_faces_J_per_m2": 1.71, "first_layer_above_highest_ceramic_atom_angstrom": 1.24, "first_layer_to_nearest_ceramic_atom": {"Co–O": {"least_angstrom": 1.83, "mean_angstrom": 2.06, "film_atoms": 15, "film_atoms_near_the_least": 14, "near_means_within_angstrom": 0.35}, "Co–Ru": {"least_angstrom": 2.51, "mean_angstrom": 2.77, "film_atoms": 15, "film_atoms_near_the_least": 12, "near_means_within_angstrom": 0.35}}, "in_the_top_angstrom_of_a_cell_of_the_bare_face": "1 O", "area_angstrom2": 78.4, "film_principal_strains": [0.0075, -0.0134], "angle_as_laid_between_film_shortest_in_plane_bond_and_face_shortest_repeat_degrees": 0.0, "k_mesh": [3, 3, 1], "crystals": ["RuO₂ is indexed in P42/mnm, with a = 4.467 Å, c = 3.104 Å, as DFT relaxed it. It started from the Crystallography Open Database's entry 9007541, which PET-MAD relaxed first."], "structure_relaxed_by_PET_MAD": {"cell_angstrom": [[-6.317, 6.208, 0.0], [-6.317, -6.208, 0.0], [0.0, 0.0, 26.803]], "elements": ["O", "O", "O", "O", "Ru", "Ru", "Ru", "Ru", "Ru", "Ru", "Ru", "Ru", "O", "O", "O", "O", "O", "O", "O", "O", "O", "O", "O", "O", "O", "O", "O", "O", "Ru", "Ru", "Ru", "Ru", "Ru", "Ru", "Ru", "Ru", "O", "O", "O", "O", "O", "O", "O", "O", "O", "O", "O", "O", "O", "O", "O", "O", "Ru", "Ru", "Ru", "Ru", "Ru", "Ru", "Ru", "Ru", "O", "O", "O", "O", "O", "O", "O", "O", "O", "O", "O", "O", "Co", "Co", "Co", "Co", "Co", "Co", "Co", "Co", "Co", "Co", "Co", "Co", "Co", "Co", "Co", "Co", "Co", "Co", "Co", "Co", "Co", "Co", "Co", "Co", "Co", "Co", "Co", "Co", "Co", "Co", "Co", "Co", "Co", "Co", "Co", "Co", "Co", "Co", "Co", "Co", "Co", "Co", "Co", "Co", "Co", "Co", "Co", "Co", "Co", "Co", "Co", "Co", "Co", "Co", "Co", "Co", "Co", "Co", "Co", "Co"], "positions_angstrom": [[-3.16, 3.102, 5.5], [-3.16, -0.001, 5.5], [-9.477, -0.001, 5.5], [-9.477, 3.102, 5.5], [-6.318, -3.105, 6.749], [-6.318, 6.206, 6.749], [-6.318, -0.002, 6.749], [-6.318, 3.102, 6.749], [-9.477, -1.553, 6.582], [-3.16, 1.551, 6.582], [-9.477, 1.551, 6.582], [-3.16, -1.553, 6.582], [-5.114, 4.654, 6.62], [-5.114, 1.55, 6.62], [-5.114, -4.657, 6.62], [-5.114, -1.553, 6.62], [-7.522, -1.554, 6.62], [-7.522, -4.658, 6.62], [-7.522, 1.55, 6.62], [-7.522, 4.654, 6.62], [-3.159, 3.103, 7.896], [-3.159, -0.001, 7.896], [-9.477, -0.001, 7.896], [-3.159, -3.104, 7.896], [-6.317, -3.104, 8.608], [-0.0, -0.0, 8.608], [-6.317, -0.0, 8.608], [-6.317, 3.104, 8.608], [-3.159, 3.104, 9.824], [-3.159, -0.0, 9.824], [-9.476, -0.0, 9.824], [-3.159, -3.104, 9.824], [-6.317, -1.552, 9.824], [-6.317, -4.656, 9.824], [-6.317, 1.552, 9.824], [-6.317, 4.656, 9.824], [-8.246, -1.552, 9.824], [-1.929, 1.552, 9.824], [-8.246, 1.552, 9.824], [-1.929, -1.552, 9.824], [-10.705, -1.552, 9.824], [-4.388, 1.552, 9.824], [-10.705, 1.552, 9.824], [-4.388, -1.552, 9.824], [-6.255, -3.103, 11.145], [0.03, 0.017, 11.09], [-6.286, -0.016, 11.09], [-6.25, 3.104, 11.047], [-3.198, 3.104, 11.795], [-3.267, 0.024, 11.758], [-9.582, -0.027, 11.759], [-3.351, -3.105, 11.719], [-6.295, -3.105, 13.19], [-0.067, -0.094, 13.08], [-6.384, 0.092, 13.081], [-6.421, 3.103, 13.024], [-9.441, -1.549, 13.005], [-3.125, 1.546, 13.002], [-9.499, 1.562, 12.898], [-3.183, -1.564, 12.898], [-5.103, 4.593, 13.252], [-5.103, 1.613, 13.254], [-5.112, -4.786, 13.437], [-5.113, -1.423, 13.44], [-7.506, -1.547, 13.173], [-7.507, -4.663, 13.171], [-7.602, 1.593, 12.725], [-7.603, 4.611, 12.724], [-2.782, 3.101, 14.326], [-2.777, -0.106, 14.154], [-9.092, 0.107, 14.158], [-9.143, 3.103, 14.229], [-18.168, -3.107, 15.55], [-20.208, -1.916, 15.115], [-22.537, -0.673, 15.555], [-16.077, -1.882, 15.545], [-18.162, -0.757, 15.252], [-20.319, 0.468, 15.352], [-16.078, -4.332, 15.544], [-14.004, -0.467, 15.348], [-16.217, 0.669, 15.556], [-18.324, 1.725, 15.03], [-13.955, -3.103, 15.344], [-18.169, -5.453, 15.249], [-13.9, 1.918, 15.112], [-16.564, 3.104, 15.676], [-18.326, 4.48, 15.026], [-16.707, -3.105, 17.424], [-18.875, -1.84, 17.333], [-20.931, -0.645, 17.365], [-14.556, -1.851, 17.356], [-16.746, -0.615, 17.394], [-18.814, 0.62, 17.224], [-20.873, 1.852, 17.355], [-12.496, -0.621, 17.222], [-14.613, 0.645, 17.365], [-16.749, 1.82, 17.485], [-18.731, 3.103, 17.16], [-16.746, -5.595, 17.396], [-18.875, -4.37, 17.334], [-20.939, -3.104, 17.279], [-16.75, 4.386, 17.486], [-18.132, -3.105, 19.299], [-20.238, -1.863, 19.299], [-22.343, -0.622, 19.299], [-16.026, -1.863, 19.299], [-18.132, -0.622, 19.299], [-20.238, 0.62, 19.299], [-16.026, -4.346, 19.299], [-13.92, -0.622, 19.299], [-16.026, 0.62, 19.299], [-18.132, 1.861, 19.299], [-13.92, -3.105, 19.299], [-18.132, -5.588, 19.299], [-13.92, 1.861, 19.299], [-16.026, 3.103, 19.299], [-18.132, 4.344, 19.299], [-16.728, -3.105, 21.303], [-18.834, -1.863, 21.303], [-20.94, -0.622, 21.303], [-14.622, -1.863, 21.303], [-16.728, -0.622, 21.303], [-18.834, 0.62, 21.303], [-20.94, 1.861, 21.303], [-12.516, -0.622, 21.303], [-14.622, 0.62, 21.303], [-16.728, 1.861, 21.303], [-18.834, 3.103, 21.303], [-16.728, -5.588, 21.303], [-18.834, -4.346, 21.303], [-20.94, -3.105, 21.303], [-16.728, 4.344, 21.303]]}, "structure_relaxed_by_DFT": {"cell_angstrom": [[-6.317, 6.208, 0.0], [-6.317, -6.208, 0.0], [0.0, 0.0, 26.803]], "elements": ["O", "O", "O", "O", "Ru", "Ru", "Ru", "Ru", "Ru", "Ru", "Ru", "Ru", "O", "O", "O", "O", "O", "O", "O", "O", "O", "O", "O", "O", "O", "O", "O", "O", "Ru", "Ru", "Ru", "Ru", "Ru", "Ru", "Ru", "Ru", "O", "O", "O", "O", "O", "O", "O", "O", "O", "O", "O", "O", "O", "O", "O", "O", "Ru", "Ru", "Ru", "Ru", "Ru", "Ru", "Ru", "Ru", "O", "O", "O", "O", "O", "O", "O", "O", "O", "O", "O", "O", "Co", "Co", "Co", "Co", "Co", "Co", "Co", "Co", "Co", "Co", "Co", "Co", "Co", "Co", "Co", "Co", "Co", "Co", "Co", "Co", "Co", "Co", "Co", "Co", "Co", "Co", "Co", "Co", "Co", "Co", "Co", "Co", "Co", "Co", "Co", "Co", "Co", "Co", "Co", "Co", "Co", "Co", "Co", "Co", "Co", "Co", "Co", "Co", "Co", "Co", "Co", "Co", "Co", "Co", "Co", "Co", "Co", "Co", "Co", "Co"], "positions_angstrom": [[-3.16, 3.102, 5.5], [-3.16, -0.001, 5.5], [-9.477, -0.001, 5.5], [-9.477, 3.102, 5.5], [-6.318, -3.105, 6.749], [-6.318, 6.206, 6.749], [-6.318, -0.002, 6.749], [-6.318, 3.102, 6.749], [-9.477, -1.553, 6.582], [-3.16, 1.551, 6.582], [-9.477, 1.551, 6.582], [-3.16, -1.553, 6.582], [-5.114, 4.654, 6.62], [-5.114, 1.55, 6.62], [-5.114, -4.657, 6.62], [-5.114, -1.553, 6.62], [-7.522, -1.554, 6.62], [-7.522, -4.658, 6.62], [-7.522, 1.55, 6.62], [-7.522, 4.654, 6.62], [-3.159, 3.103, 7.896], [-3.159, -0.001, 7.896], [-9.477, -0.001, 7.896], [-3.159, -3.104, 7.896], [-6.317, -3.104, 8.608], [-0.0, -0.0, 8.608], [-6.317, -0.0, 8.608], [-6.317, 3.104, 8.608], [-3.159, 3.104, 9.824], [-3.159, 0.0, 9.824], [-9.476, 0.0, 9.824], [-3.159, -3.104, 9.824], [-6.317, -1.552, 9.824], [-6.317, -4.656, 9.824], [-6.317, 1.552, 9.824], [-6.317, 4.656, 9.824], [-8.246, -1.552, 9.824], [-1.929, 1.552, 9.824], [-8.246, 1.552, 9.824], [-1.929, -1.552, 9.824], [-10.705, -1.552, 9.824], [-4.388, 1.552, 9.824], [-10.705, 1.552, 9.824], [-4.388, -1.552, 9.824], [-6.269, -3.104, 11.114], [0.038, -0.002, 11.082], [-6.279, 0.002, 11.082], [-6.264, 3.104, 11.045], [-3.18, 3.102, 11.735], [-3.261, 0.013, 11.733], [-9.578, -0.011, 11.73], [-3.355, -3.104, 11.715], [-6.34, -3.106, 13.222], [-0.055, -0.122, 13.102], [-6.372, 0.12, 13.102], [-6.398, 3.104, 13.046], [-9.419, -1.552, 12.918], [-3.101, 1.551, 12.926], [-9.534, 1.554, 12.897], [-3.217, -1.554, 12.897], [-5.044, 4.574, 13.261], [-5.045, 1.633, 13.261], [-5.124, -4.776, 13.404], [-5.126, -1.434, 13.405], [-7.517, -1.521, 13.021], [-7.517, -4.69, 13.026], [-7.642, 1.608, 12.759], [-7.642, 4.599, 12.759], [-2.819, 3.111, 14.226], [-2.877, -0.042, 14.174], [-9.194, 0.037, 14.169], [-9.278, 3.104, 14.251], [-18.276, -3.102, 15.646], [-20.383, -1.922, 15.334], [-22.59, -0.56, 15.754], [-16.117, -1.866, 15.689], [-18.248, -0.759, 15.325], [-20.344, 0.519, 15.444], [-16.116, -4.338, 15.691], [-14.025, -0.52, 15.445], [-16.273, 0.574, 15.748], [-18.325, 1.782, 15.158], [-13.994, -3.103, 15.444], [-18.244, -5.448, 15.326], [-14.055, 1.913, 15.347], [-16.402, 3.106, 15.795], [-18.324, 4.428, 15.158], [-16.813, -3.101, 17.591], [-18.96, -1.847, 17.472], [-21.011, -0.623, 17.507], [-14.634, -1.852, 17.506], [-16.847, -0.67, 17.586], [-18.879, 0.614, 17.397], [-20.951, 1.855, 17.506], [-12.561, -0.611, 17.398], [-14.695, 0.626, 17.505], [-16.842, 1.828, 17.628], [-18.851, 3.105, 17.364], [-16.847, -5.533, 17.589], [-18.961, -4.356, 17.472], [-21.033, -3.102, 17.499], [-16.842, 4.382, 17.629], [-18.258, -3.102, 19.564], [-20.363, -1.86, 19.564], [-22.469, -0.619, 19.564], [-16.152, -1.86, 19.564], [-18.258, -0.619, 19.564], [-20.363, 0.623, 19.564], [-16.152, -4.343, 19.564], [-14.046, -0.619, 19.564], [-16.152, 0.623, 19.564], [-18.258, 1.864, 19.564], [-14.046, -3.102, 19.564], [-18.258, -5.585, 19.564], [-14.046, 1.864, 19.564], [-16.152, 3.106, 19.564], [-18.258, 4.347, 19.564], [-16.854, -3.102, 21.568], [-18.959, -1.86, 21.568], [-21.065, -0.619, 21.568], [-14.748, -1.86, 21.568], [-16.854, -0.619, 21.568], [-18.959, 0.623, 21.568], [-21.065, 1.864, 21.568], [-12.642, -0.619, 21.568], [-14.748, 0.623, 21.568], [-16.854, 1.864, 21.568], [-18.959, 3.106, 21.568], [-16.854, -5.585, 21.568], [-18.959, -4.343, 21.568], [-21.065, -3.102, 21.568], [-16.854, 4.347, 21.568]]}, "notes_on_the_results": {"warnings": ["Some of the ceramic's atoms have moments in the joined cell, so its bare slab was relaxed with spin too, from those moments. That lowered it by 0.38 J/m², with moments that ended at up to 1.05 μB. The work to part allows for this, though only roughly, since the two cells' moments needn't be arranged alike. The ceramic's surface energy doesn't.", "By PET-MAD's energies of known phases, these two would react, by 0.23 eV an atom. This is their contact before any new phase has grown."]}, "run_times": ["search of a film's placings with PET-MAD (132 atoms): 98 s on 16 vCPUs (Intel Xeon).", "r²SCAN+rVV10 relaxation of a slab (132 atoms): 2,525 s on 60 vCPUs (Intel Xeon).", "r²SCAN+rVV10 relaxation of a slab, 5 runs (60 to 72 atoms): 39 to 1,319 s each on 16 vCPUs (AMD EPYC, Intel Xeon)."]}